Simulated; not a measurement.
{"series": "A free film of antipolar orthorhombic (Pbca) ZrO2 with (211) faces, 5 layers of cations thick, at its crystal's own lattice, with n × (H2O taken up) on each face of the cell", "what_changes": "the number n", "about": "These values are gathered from the members' own records, and the series may have further members that aren't given here. A pair of members is compared in the methods that have both. The methods disagree on it if two put it in opposite orders, each by more than any stated margin, and it's otherwise too close to tell if one is within that margin. Signs are counted likewise. A percentage is null where the mean size is within the margin. Agreement between methods doesn't show that they're right.", "quantities": [{"quantity": "the mean surface energy of its two faces, against free H2O at 0 K, in J/m²", "methods_and_checks": ["Single points, in VASP unless another code is named, on r²SCAN+rVV10 structures that the learned potential PET-MAD searched, at 0 K with static nuclei. One-shot HSE06 is HSE06's energy and levels on r²SCAN+rVV10's orbitals, without self-consistency. r²SCAN+rVV10's adsorption energies of water, with no vibrations, against 10 heats measured on oxides' powders: 39% off on average (our mark is 25%), and 10 are too large in size; the changes between them are 59% off (mark 50%), and 26 of 33 go the right way. This missed our marks. r²SCAN+rVV10's adsorption energies of water and ammonia, with no vibrations, against 6 from thermal desorption off single faces of TiO2 and MgO: 24% off on average (our mark is 25%), and 5 are too large in size; the changes between them are 40% off (mark 50%), and 6 of 6 go the right way. This met our marks. r²SCAN+rVV10's surface energies with water, against 7 measured on powders: 62% off on average (our mark is 25%), and 0 are too large in size; the changes between them are 92% off (mark 50%), and 13 of 17 go the right way. This missed our marks. A search with twice the effort, from another seed, found a lower form, by over 0.02 J/m², in 3 of 34 films with an ending or moved ions that keep their phase. The largest gain was 0.09 J/m², or 8% of their mean surface energy. The records give the forms so found, but a film with no such start may have missed as much."], "members": [{"member": "n = 4", "r²SCAN+rVV10": 0.429, "r²SCAN": 0.305, "PBEsol": 0.266, "LDA": 0.203, "one-shot HSE06": 0.347}, {"member": "n = 8", "note": "Some of its molecules are on no cation, and its levels depend on how those are turned, so they aren't compared.", "r²SCAN+rVV10": -0.277, "r²SCAN": -0.304, "PBEsol": -0.366, "LDA": -0.701}], "agreement": {"margin": 0.02, "all methods": {"on_each_member's_sign": {"agree": 2, "disagree": 0}, "on_each_pair's_order": {"agree": 1, "disagree": 0}}, "r²SCAN against r²SCAN+rVV10": {"on_each_member's_sign": {"agree": 2, "disagree": 0}, "on_each_pair's_order": {"agree": 1, "disagree": 0}, "mean_difference": -0.0755, "mean_absolute_difference_as_percent_of_the_mean_size": 21.4, "mean_absolute_difference_in_changes_between_members_as_percent_of_their_mean_size": 13.7}, "PBEsol against r²SCAN+rVV10": {"on_each_member's_sign": {"agree": 2, "disagree": 0}, "on_each_pair's_order": {"agree": 1, "disagree": 0}, "mean_difference": -0.126, "mean_absolute_difference_as_percent_of_the_mean_size": 35.7, "mean_absolute_difference_in_changes_between_members_as_percent_of_their_mean_size": 10.5}, "LDA against r²SCAN+rVV10": {"on_each_member's_sign": {"agree": 2, "disagree": 0}, "on_each_pair's_order": {"agree": 1, "disagree": 0}, "mean_difference": -0.325, "mean_absolute_difference_as_percent_of_the_mean_size": 92.1, "mean_absolute_difference_in_changes_between_members_as_percent_of_their_mean_size": 28.0}}}, {"quantity": "the film's energy over the compound's usual crystal, against free H2O at 0 K, in meV per cation", "methods_and_checks": ["Single points, in VASP unless another code is named, on r²SCAN+rVV10 structures that the learned potential PET-MAD searched, at 0 K with static nuclei. One-shot HSE06 is HSE06's energy and levels on r²SCAN+rVV10's orbitals, without self-consistency. r²SCAN+rVV10's adsorption energies of water, with no vibrations, against 10 heats measured on oxides' powders: 39% off on average (our mark is 25%), and 10 are too large in size; the changes between them are 59% off (mark 50%), and 26 of 33 go the right way. This missed our marks. r²SCAN+rVV10's adsorption energies of water and ammonia, with no vibrations, against 6 from thermal desorption off single faces of TiO2 and MgO: 24% off on average (our mark is 25%), and 5 are too large in size; the changes between them are 40% off (mark 50%), and 6 of 6 go the right way. This met our marks. r²SCAN+rVV10's surface energies with water, against 7 measured on powders: 62% off on average (our mark is 25%), and 0 are too large in size; the changes between them are 92% off (mark 50%), and 13 of 17 go the right way. This missed our marks. A search with twice the effort, from another seed, found a lower form, by over 0.02 J/m², in 3 of 34 films with an ending or moved ions that keep their phase. The largest gain was 0.09 J/m², or 8% of their mean surface energy. The records give the forms so found, but a film with no such start may have missed as much."], "members": [{"member": "n = 4", "r²SCAN+rVV10": 142.9, "r²SCAN": 126.4, "PBEsol": 116.6, "LDA": 84.1, "one-shot HSE06": 153.1}, {"member": "n = 8", "note": "Some of its molecules are on no cation, and its levels depend on how those are turned, so they aren't compared.", "r²SCAN+rVV10": -57.7, "r²SCAN": -46.7, "PBEsol": -63.0, "LDA": -172.9}], "agreement": {"margin": 3.0, "all methods": {"on_each_member's_sign": {"agree": 2, "disagree": 0}, "on_each_pair's_order": {"agree": 1, "disagree": 0}}, "r²SCAN against r²SCAN+rVV10": {"on_each_member's_sign": {"agree": 2, "disagree": 0}, "on_each_pair's_order": {"agree": 1, "disagree": 0}, "mean_difference": -2.75, "mean_absolute_difference_as_percent_of_the_mean_size": 13.7, "mean_absolute_difference_in_changes_between_members_as_percent_of_their_mean_size": 13.7}, "PBEsol against r²SCAN+rVV10": {"on_each_member's_sign": {"agree": 2, "disagree": 0}, "on_each_pair's_order": {"agree": 1, "disagree": 0}, "mean_difference": -15.8, "mean_absolute_difference_as_percent_of_the_mean_size": 15.8, "mean_absolute_difference_in_changes_between_members_as_percent_of_their_mean_size": 10.5}, "LDA against r²SCAN+rVV10": {"on_each_member's_sign": {"agree": 2, "disagree": 0}, "on_each_pair's_order": {"agree": 1, "disagree": 0}, "mean_difference": -87.0, "mean_absolute_difference_as_percent_of_the_mean_size": 86.7, "mean_absolute_difference_in_changes_between_members_as_percent_of_their_mean_size": 28.1}}}, {"quantity": "the energy of the change from the bare film, against free H2O at 0 K, in eV for each (H2O taken up)", "methods_and_checks": ["Single points, in VASP unless another code is named, on r²SCAN+rVV10 structures that the learned potential PET-MAD searched, at 0 K with static nuclei. One-shot HSE06 is HSE06's energy and levels on r²SCAN+rVV10's orbitals, without self-consistency. r²SCAN+rVV10's adsorption energies of water, with no vibrations, against 10 heats measured on oxides' powders: 39% off on average (our mark is 25%), and 10 are too large in size; the changes between them are 59% off (mark 50%), and 26 of 33 go the right way. This missed our marks. r²SCAN+rVV10's adsorption energies of water and ammonia, with no vibrations, against 6 from thermal desorption off single faces of TiO2 and MgO: 24% off on average (our mark is 25%), and 5 are too large in size; the changes between them are 40% off (mark 50%), and 6 of 6 go the right way. This met our marks. r²SCAN+rVV10's surface energies with water, against 7 measured on powders: 62% off on average (our mark is 25%), and 0 are too large in size; the changes between them are 92% off (mark 50%), and 13 of 17 go the right way. This missed our marks. A search with twice the effort, from another seed, found a lower form, by over 0.02 J/m², in 3 of 34 films with an ending or moved ions that keep their phase. The largest gain was 0.09 J/m², or 8% of their mean surface energy. The records give the forms so found, but a film with no such start may have missed as much."], "members": [{"member": "n = 4", "r²SCAN+rVV10": -1.5, "r²SCAN": -1.334, "PBEsol": -1.317, "LDA": -1.75, "one-shot HSE06": -1.136}, {"member": "n = 8", "note": "Some of its molecules are on no cation, and its levels depend on how those are turned, so they aren't compared.", "r²SCAN+rVV10": -1.252, "r²SCAN": -1.1, "PBEsol": -1.108, "LDA": -1.518}], "agreement": {"margin": 0.03, "all methods": {"on_each_member's_sign": {"agree": 2, "disagree": 0}, "on_each_pair's_order": {"agree": 1, "disagree": 0}}, "r²SCAN against r²SCAN+rVV10": {"on_each_member's_sign": {"agree": 2, "disagree": 0}, "on_each_pair's_order": {"agree": 1, "disagree": 0}, "mean_difference": 0.159, "mean_absolute_difference_as_percent_of_the_mean_size": 11.6, "mean_absolute_difference_in_changes_between_members_as_percent_of_their_mean_size": 5.6}, "PBEsol against r²SCAN+rVV10": {"on_each_member's_sign": {"agree": 2, "disagree": 0}, "on_each_pair's_order": {"agree": 1, "disagree": 0}, "mean_difference": 0.163, "mean_absolute_difference_as_percent_of_the_mean_size": 11.9, "mean_absolute_difference_in_changes_between_members_as_percent_of_their_mean_size": 15.7}, "LDA against r²SCAN+rVV10": {"on_each_member's_sign": {"agree": 2, "disagree": 0}, "on_each_pair's_order": {"agree": 1, "disagree": 0}, "mean_difference": -0.258, "mean_absolute_difference_as_percent_of_the_mean_size": 18.8, "mean_absolute_difference_in_changes_between_members_as_percent_of_their_mean_size": 6.5}}}, {"quantity": "the mean surface stress, in N/m", "methods_and_checks": ["Single points, in VASP unless another code is named, on r²SCAN+rVV10 structures that the learned potential PET-MAD searched, at 0 K with static nuclei. One-shot HSE06 is HSE06's energy and levels on r²SCAN+rVV10's orbitals, without self-consistency. It hasn't been checked against measurements. A search with twice the effort, from another seed, found a lower form, by over 0.02 J/m², in 3 of 34 films with an ending or moved ions that keep their phase. The largest gain was 0.09 J/m², or 8% of their mean surface energy. The records give the forms so found, but a film with no such start may have missed as much."], "members": [{"member": "n = 4", "r²SCAN+rVV10": 2.38}, {"member": "n = 8", "note": "Some of its molecules are on no cation, and its levels depend on how those are turned, so they aren't compared.", "r²SCAN+rVV10": 0.32}]}]}